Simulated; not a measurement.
{"formula": "Mn3O4", "space_group": "I4_1/a", "property": "orbital make-up of the electronic states", "method": {"name": "r²SCAN+U (U = 1.7 eV on Mn), with Löwdin's projections of the states", "program": "our DFT code", "known_error": "In our tests on eleven compounds of Cr to Ni, VASP's U, which acts on other orbitals than our DFT code's, gave the d states 1 to 9 points more of the valence edge, in one made the lowest empty state another band's, and moved the d states' centre up by up to 0.4 eV and the anion's p down by up to 0.6 in the five where those were compared, while another choice of orbitals often changes a share by 10 to 60% of itself."}, "notes": ["Our DFT code projects the states on free atoms' orbitals, made orthogonal by Löwdin's method, and our own script averages over energy, so counts and shares are approximate.", "A shell's centre is the mean energy of the middle 80% of its filled states, over all its element's atoms, and its marks are the means around their 10% and 90% points. Its count includes its share of the bonds, so a formally empty shell has one too.", "What a shell has below the lowest energy that is counted, as in the 2s bands of N, O and F, is left out, so its count can be short.", "Energies are from the valence-band top, and states are counted down to −12 eV. A shell may have gaps between its marks, so its centre is a mean and needn't be a level. Weight in a distant band can pull a mark far out, and the centre too.", "The U lowers the filled states of the shell that it acts on and raises the empty ones, so these figures depend on its size.", "The shares of the highest filled and the lowest empty state are means over any states that are degenerate with them. Those within 0.3 eV can differ, since a flatter band nearby can outweigh that state.", "The rest of the states lies in shells that aren't named, such as most elements' outer s, or in no orbital, as between the atoms. Most metals' empty p shells aren't projected on, so their neighbours' counts and shares take in part of that weight.", "The remaining notes are on the crystal's structure and ground state.", "In our tests on oxides, the gap in r²SCAN with a U missed measured ones by 0.5 eV on average, and was about as often too wide as too narrow.", "r²SCAN+U can choose the wrong magnetic order, or give one to a crystal that really has none."], "caution": "The crystal's structure or ground state is in some doubt; see the notes after the results.", "values": {"filled_shells": {"Mn 3d": {"electrons_per_atom": 5.0, "centre_eV": -3.31, "lower_mark_eV": -5.8, "upper_mark_eV": -0.8}, "O 2p": {"electrons_per_atom": 5.1, "centre_eV": -3.8, "lower_mark_eV": -5.9, "upper_mark_eV": -1.2}}, "shares_within_0.3_eV_of_the_valence_band_top_percent": {"O 2p": 51, "Mn 3d": 45, "the rest": 4}, "shares_within_0.3_eV_of_the_conduction_band_bottom_percent": {"Mn 3d": 58, "O 2p": 34, "the rest": 9}, "shares_of_the_highest_filled_state_percent": {"O 2p": 53, "Mn 3d": 43, "the rest": 3}, "shares_of_the_lowest_empty_state_percent": {"Mn 3d": 57, "O 2p": 30, "the rest": 13}}, "structure": {"origin_choice": 2, "cell": {"a": 6.148, "c": 8.298}, "sites": [["Mn", "4a", 0, 0.25, 0.125], ["Mn", "8d", 0, 0, 0.5], ["O", "16f", 0.0338, 0.0192, 0.7317]], "relaxed_in": "r²SCAN+U (U = 1.7 eV on Mn)", "starting_structure": "a guess, made by putting other elements into another crystal's structure, and relaxing or resizing it with learned potentials"}, "ground_state": {"method": "r²SCAN+U", "program": "our DFT code", "energy_above_hull_meV_per_atom": 13, "magnetic_order": "antiferromagnetic"}, "notes_on_the_results": {"notes": ["The remaining notes are on the crystal's structure and ground state.", "The crystal lies 13 meV per atom above another structure of this formula, a measured one (COD 9001963) in space group I4_1/amd.", "In its magnetic order, a distortion shifts atoms by up to 0.01 Å, which is averaged out in the structure that is given.", "The electrons with a U may settle in several states, and this is the lowest that a search found in this cell."]}, "run_times": {"this_property": ["Our DFT code, r²SCAN+U single point with density of states (28 atoms, 75 k-points, 726-point k-mesh for the density of states, spin-polarised): 9.3 min on 16 vCPUs (AMD EPYC)."]}}